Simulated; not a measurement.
{"formula": "Ag3As11", "space_group": "Cm", "property": "Bader charges", "method": {"name": "r²SCAN+rVV10, with Bader's analysis of the density", "program": "our DFT code", "known_error": "In our tests on over 100 crystals, our DFT code's and VASP's mean charges of an element differed by 0.01 e in the median, and by about 0.3 e at most, in perchlorates, where our DFT code's match a calculation with all the electrons."}, "notes": ["Sites are numbered by element in the order of the structure's list, and are given only where an element's atoms differ by 0.05 e or more.", "A Bader charge is not an oxidation state: in a salt it's usually smaller, and in an alloy it also counts how the atoms share the space.", "Our own script averages the atoms' charges, and gives any maximum of the density on a bond between two like atoms of a non-metal or metalloid to those atoms."], "caution": "The crystal's structure or ground state is in some doubt; see the notes after the results.", "structure": {"cell": {"a": 14.088, "b": 8.021, "c": 6.984, "beta": 119.92}, "sites": [["Ag", "2a", 0, 0, 0], ["Ag", "2a", 0.302, 0, 0.8319], ["Ag", "2a", 0.6154, 0, 0.8458], ["As", "2a", 0.1081, 0, 0.788], ["As", "2a", 0.5123, 0, 0.0685], ["As", "2a", 0.7876, 0, 0.7892], ["As", "4b", 0.0163, 0.2417, 0.5615], ["As", "4b", 0.0729, 0.2441, 0.2815], ["As", "4b", 0.267, 0.2619, 0.5573], ["As", "4b", 0.3279, 0.345, 0.2991]], "relaxed_in": "r²SCAN+rVV10", "starting_structure": "a calculated one from the Open Quantum Materials Database"}, "values": {"mean_charges_e": {"Ag": 0.15, "As": -0.04}, "charges_of_unlike_sites_e": {"As1": -0.12, "As2": -0.14, "As3": -0.12, "As4": -0.01, "As5": -0.03, "As6": -0.02, "As7": 0.03}, "mean_basin_volumes_Å3": {"Ag": 23.6, "As": 24.6}}, "ground_state": {"method": "r²SCAN+rVV10", "program": "our DFT code", "energy_above_hull_meV_per_atom": 45, "magnetic_order": "none"}, "notes_on_the_results": {"notes": ["The remaining notes are on the crystal's structure and ground state.", "In r²SCAN+rVV10, a gap as narrow as this crystal's is often half the real one, or less."]}, "run_times": {"this_property": ["Our DFT code, r²SCAN+rVV10 single point with Bader charges (14 atoms, 135 k-points): 33 s on 16 vCPUs (AMD EPYC)."]}}